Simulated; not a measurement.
{"formula": "Ba2CuMoO6", "space_group": "C2/m", "property": "relaxed structure and formation energy", "method": {"name": "r²SCAN", "program": "dft", "known_error": "On oxides and halides in our tests, it missed measured formation enthalpies by 0.07 eV per atom and volumes by 1% on average. Its competing phases and elements may have used any of our builds. Put on one zero, their energies agreed within 0.13 meV per atom in nine of ten, but about one magnetic run in fifty ended in another state."}, "notes": ["A learned potential took the relaxation's first steps, and DFT finished it. No distortion of lower symmetry was looked for, except any that an order of spins or orbitals brings, so the crystal may be unstable against one.", "The hull is built from a list of measured and predicted phases of these elements, in the same method. Most of those were relaxed by a learned potential and then loosely by DFT, which in a few left the potential's cell as it was.", "In our tests the cohesive energies of 22 transition metals missed by 0.4 eV per atom on average, and a compound carries its elements' errors in proportion.", "A label such as Ba1 counts that element's sites, in the structure's order.", "The formation energy is relative to bcc Ba, fcc Cu, bcc Mo and O₂ molecules.", "Our list of phases has no other structure of this formula, so none was compared.", "r²SCAN can choose the wrong magnetic order, or give one to a crystal that really has none."], "caution": "Some of these results are doubtful; see the notes after them.", "structure": {"cell": {"a": 10.196, "b": 5.686, "c": 9.997, "beta": 107.96}, "sites": [["Ba", "4i", 0.1293, 0, 0.3786], ["Ba", "4i", 0.2837, 0, 0.8526], ["Cu", "4i", 0.4051, 0, 0.217], ["Mo", "2a", 0, 0, 0], ["Mo", "2d", 0, 0.5, 0.5], ["O", "4i", 0.1844, 0, 0.1238], ["O", "4i", 0.365, 0, 0.5968], ["O", "8j", 0.0485, 0.2423, 0.8887], ["O", "8j", 0.105, 0.2679, 0.631]], "relaxed_in": "r²SCAN", "before_relaxation": {"source": "a calculated one from the Alexandria database", "space_group": "R-3m", "cell": {"a": 5.863, "c": 28.779}, "sites": [["Ba", "6c", 0, 0, 0.1269], ["Ba", "6c", 0, 0, 0.2836], ["Cu", "6c", 0, 0, 0.4055], ["Mo", "3a", 0, 0, 0], ["Mo", "3b", 0, 0, 0.5], ["O", "18h", 0.1556, 0.8444, 0.4599], ["O", "18h", 0.1574, 0.8426, 0.039]]}}, "values": {"formation_energy_eV_per_atom": -2.368, "energy_above_hull_meV_per_atom": 44, "cohesive_energy_eV_per_atom": 5.43, "band_gap_eV": 1.1, "gap_is_direct": false, "least_direct_gap_eV": 1.14, "density_g_per_cm3": 6.39, "volume_Å3_per_atom": 13.78, "magnetic_order": "antiferromagnetic", "kind_of_order_is_decided_in_this_method": true, "net_moment_μB_per_formula_unit": 0.0, "dimensions_of_bonding": 3, "is_polar": false, "nearest_neighbours_Å": {"Mo–O": 1.91, "Cu–O": 1.95, "Ba–O": 2.7}, "neighbours": {"Ba1 and Ba2": "12 O at 2.70 to 3.17 Å", "Cu": "6 O (5 at 1.95 to 2.15 and 1 at 2.50 Å) [CuO₆ octahedron, uneven bonds, angles 72 to 99°]", "Mo1 and Mo2": "6 O at 1.91 to 1.93 Å [MoO₆ octahedron, angles 86 to 94°]", "O1, O3 and O4": "1 Mo at 1.91 to 1.93 Å, 1 Cu at 1.95 to 2.15 Å (Mo–O–Cu 85 to 177°) and 4 Ba at 2.77 to 3.17 Å", "O2": "1 Mo at 1.91 Å, 1 Cu at 2.50 Å and 4 Ba (1 at 2.70, 2 at 2.85 and 1 at 2.92 Å)"}, "shortest_distances_of_other_pairs_Å": {"Cu–Mo": 2.69, "Ba–Cu": 3.38, "Ba–Mo": 3.5, "Ba–Ba": 3.93}, "lowest_mixture_of_other_formulas": [{"formula": "Ba2MoO5", "space_group": "Pna2_1", "share_of_atoms": 0.8, "formation_energy_eV_per_atom": -2.823, "structure_is_by_analogy": true}, {"formula": "CuO", "space_group": "C2/c", "share_of_atoms": 0.2, "formation_energy_eV_per_atom": -0.771, "structure_is_from": "the Materials Project"}], "energy_above_that_mixture_meV_per_atom": 44}, "notes_on_the_results": {"notes": ["The crystal's relaxation began in space group R-3m with 20 atoms in the primitive cell, and didn't keep that symmetry.", "Through its 12 O, Ba1 shares faces with 7 Ba, 3 Cu and 4 Mo, and corners with 9 Ba and 3 Cu. Through its 12 O, Ba2 shares faces with 7 Ba, 4 Cu and 3 Mo, and corners with 9 Ba and 3 Mo. Through its 6 O, Cu shares faces with 7 Ba and 1 Mo, and corners with 3 Ba and 3 Mo. Through its 6 O, Mo1 shares faces with 8 Ba, and corners with 6 Cu. Through its 6 O, Mo2 shares faces with 6 Ba and 2 Cu, and corners with 6 Ba.", "Against the structure on which the magnetic orders were first compared, the lowest one's relaxation strains the crystal by up to 3.0% and shifts atoms by up to 0.26 Å.", "The band gap is indirect, from Γ to a point near k = (1, 0.29, −0.39). The least direct gap lies at a point near k = (0, 0.2, 0). Here k is in the reciprocal axes of the conventional cell.", "Without a U, the gap in r²SCAN of a compound with moments on an open d shell can be several times too narrow."]}, "run_times": {"relaxation_and_ground_state": ["The learned potential PET-MAD, first guess at the structure, which DFT may not use (20 atoms): 16 s on 4 vCPUs (AMD EPYC).", "r²SCAN single point, 8 runs (20 atoms): from 11 s (108 k-points, light settings) to 33 s (108 k-points, spin-polarised, light settings) on 4 vCPUs, summing to 2.7 min.", "r²SCAN single point, 21 runs (spin-polarised): from 9 s (20 atoms, 64 k-points, light settings) to 1.7 min (80 atoms, 32 k-points, light settings) on 16 vCPUs, summing to 11 min.", "r²SCAN relaxation, 3 runs (spin-polarised): from 24 s (20 atoms, 196 k-points, 6 steps) to 90 s (40 atoms, 80 k-points, 8 steps) on 16 vCPUs, summing to 2.7 min.", "r²SCAN single point with band energies, 3 runs (20 atoms, 160 k-points, spin-polarised): from 31 s (bands at 15 k-points) to 52 s (bands at 80 k-points) on 16 vCPUs (AMD EPYC), summing to 2.2 min.", "Together these used 4.3 vCPU-hours."]}}